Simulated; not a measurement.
{"formula": "Na5Pr4Si4O16F", "space_group": "I-4", "property": "point defect", "of": {"defect": "Si vacancy"}, "method": {"name": "r²SCAN supercell at one k-point, searched from several starting structures in PBEsol, corrected for its size, and set against HSE06's band edges", "program": "VASP 6.6.1, with our DFT code for the band edges and the permittivity, and pydefect 0.10.1 for the correction"}, "notes": ["Charges from +4 to −4 were calculated, in a supercell of 90 atoms whose images lie 11.8 Å apart. There, at one mean-value k-point, away from Γ, VASP relaxed 74 defect structures with PBEsol, and then, with r²SCAN, the best at each charge that the defect held. A relaxation stops, often at its first step in the second functional, once it is predicted to gain under 4 meV more in the first or 8 meV in the second, and that gain is counted. One that runs out of steps may have up to 50 meV left. The size correction (after Kumagai and Oba) uses a static permittivity of 10.5 to 16.8 by axis.", "Aligned by the mean electrostatic potential, HSE06's valence-band top lies 0.78 eV below r²SCAN's, and its conduction-band bottom 0.15 eV above r²SCAN's, whose gap is 5.30 eV with the supercell's settings. The 4f electrons of Pr are held in the core, so any band edge, level or trapping that they would bring is left out. Unless it is said below, a deep level stays put while those edges move, so its depth changes by that edge's shift.", "The competing phases have Pr only as trivalent, so a real phase with another valence could raise the defect's least cost.", "At a charge of −2 or above, the vacancy's holes can bond the anions around it in many ways. So further starting structures brought those anions together, or moved one towards the empty site. The most promising new structures, if any, were also relaxed in r²SCAN, and count where it finds them clearly lower. A still lower one isn't ruled out. A real Pr ion may take a hole itself, and turn tetravalent, so a state or level that has holes on other atoms may not be real.", "The remaining notes are on the crystal's structure and ground state.", "Pr is calculated as trivalent, with its 4f electrons held in the core, so their moment and levels are left out. Its PAW file is pslibrary's, regenerated with an added f projector that was set by agreement with VASP.", "Pr's filled 4f level can really lie above the anions' bands, and narrow the gap greatly.", "The gap in r²SCAN is usually too narrow, unless a real 4f level lies inside it."], "values": {"host_band_gap_eV": 6.24, "stable_charges": [3, 2, 1, 0, -1, -2, -4], "transition_levels": [{"charges": "+3/+2", "above_valence_band_eV": 0.81, "below_conduction_band_eV": 5.43}, {"charges": "+2/+1", "above_valence_band_eV": 1.58, "below_conduction_band_eV": 4.66}, {"charges": "+1/0", "above_valence_band_eV": 2.03, "below_conduction_band_eV": 4.21}, {"charges": "0/-1", "above_valence_band_eV": 2.61, "below_conduction_band_eV": 3.63}, {"charges": "-1/-2", "above_valence_band_eV": 2.78, "below_conduction_band_eV": 3.46}, {"charges": "-2/-4", "above_valence_band_eV": 3.34, "below_conduction_band_eV": 2.9}], "formation_energy_with_fermi_level_at_valence_band_top_eV": {"+4": 0.17, "+3": -0.26, "+2": 0.55, "+1": 2.13, "0": 4.17, "-1": 6.77, "-2": 9.55, "-3": 13.03, "-4": 16.23}, "formation_energy_with_fermi_level_in_mid_gap_eV": 3.31, "growth_for_these_energies": {"favours_the_defect": "most", "chemical_potentials_from_elements_at_0_K_eV": {"Si": -8.36}, "in_equilibrium_with": ["O₂ gas at 1000 K and 1 bar", "solid NaF from the Materials Project", "solid Na₄SiO₄ from the Materials Project", "solid Pr₂O₃ from the Materials Project"]}, "opposite_growth": {"chemical_potentials_from_elements_at_0_K_eV": {"Si": 0.0}, "in_equilibrium_with": ["elemental Si"], "adds_to_formation_energy_eV": 8.36}, "unpaired_electrons": {"+3": 1, "+2": 0, "+1": 1, "0": 0, "-1": 1, "-2": 0, "-4": 0}, "capture_of_a_carrier": {"charge_before": -4, "captures": "hole", "zero_phonon_line_eV": 3.2, "relaxation_energy_eV": 1.15, "mean_phonon_energy_meV": 36, "huang_rhys_factor": 32.1, "classical_barrier_to_nonradiative_capture_eV": 0.92, "emission_peak_if_radiative_eV": 2.05, "emission_width_at_300_K_eV": 0.62}}, "structure": {"cell": {"a": 12.019, "c": 5.495}, "sites": [["Na", "2a", 0, 0, 0], ["Na", "8g", 0.0885, 0.3947, 0.4839], ["Pr", "8g", 0.1177, 0.8155, 0.48], ["Si", "8g", 0.1008, 0.2478, 0.991], ["O", "8g", 0.0371, 0.2183, 0.7378], ["O", "8g", 0.0452, 0.1832, 0.22], ["O", "8g", 0.1052, 0.3825, 0.0333], ["O", "8g", 0.2018, 0.7715, 0.0493], ["F", "2b", 0, 0, 0.5]], "relaxed_in": "r²SCAN", "starting_structure": "a calculated one from the Materials Project"}, "ground_state": {"method": "r²SCAN", "program": "our DFT code", "energy_above_hull_meV_per_atom": 0, "magnetic_order_without_4f_moments": "none"}, "notes_on_the_results": {"notes": ["The level (−2/−4) takes more than one electron at once (negative U), and there the charge −3 lies 0.14 eV higher.", "At a charge of −4, one Na atom nearby moves 1.6 Å towards the site, and then has 4 O at 2.19 to 2.36 Å. At a charge of −2, one O atom nearby moves 1.1 Å, and then has 1 O at 1.50 Å, while one other O atom moves 0.6 Å. At a charge of −1, with one unpaired electron and 93% of the atoms' spin on two O, one O atom nearby moves 1.3 Å, and then has 1 O at 1.34 Å. At a charge of 0, one O atom nearby moves 1.9 Å, into the empty site, and then has 2 O at 1.44 Å. At a charge of +1, with one unpaired electron and 92% of the atoms' spin on three O, one O atom nearby moves 2.2 Å, into the empty site, and then has 1 O at 1.40 Å, while one other O atom moves 2.1 Å, and 4 atoms have between them formed 2 O–O bonds of 1.40 to 1.45 Å.", "At a charge of +4 it or the atoms near it can rearrange, but the best such structure that was found misses being stable by 0.43 eV where it comes nearest: one O atom nearby moves 2.4 Å, into the empty site, and then has 1 O at 1.27 Å, while 2 other O atoms move 1.4 to 1.6 Å, and 4 atoms have between them formed 2 O–O bonds of 1.27 Å.", "At a charge of −4 the defect can capture a hole from the valence-band top, which frees 3.20 eV. The atoms then move, by 3.4 amu^½ Å in mass-weighted distance, and give 1.15 eV to phonons, so the emission peaks at 2.05 eV. Of that relaxation, 0.50 eV is the correction for the cell's size, mostly for the ions' polarisation beyond it. The motion and its forces are only those within the cell. By the forces that set off that motion, the phonons' mean energy is 36 meV, and so the Huang–Rhys factor is 32. That makes the band 0.48 eV wide at half its height in the cold, and 0.62 eV at 300 K. The two states' parabolas cross 0.92 eV up, which is the classical barrier to capture without light. Any error in HSE06's gap passes into these energies. This capture is at the level (−3/−4), 3.20 eV above the valence-band top and 3.04 eV below the conduction-band bottom. That isn't among the levels above, since the state at a charge of −3 misses being stable by 0.14 eV where it comes nearest. In that state, with one unpaired electron and 81% of the atoms' spin on one O, one Na atom nearby moves 1.5 Å towards the site, and then has 4 O at 2.20 to 2.26 Å. Stiff modes rule the phonons' mean energy, so the Huang–Rhys factor is a lower bound. The hole is taken from its band's edge, though by this method it first traps itself in this crystal, by 1.01 eV, which would lower the zero-phonon line by as much. In our tests in GaN, this method's emission peaks were 0.15 to 0.9 eV too low.", "F₂ and O₂ are taken as no richer than at 1000 K and 1 bar, and all else is at 0 K. With the Fermi level less than 0.09 eV above the valence-band top, or less than 2.18 eV below the conduction-band bottom, its energy is below zero, so it would form until it had pushed the Fermi level back.", "The size correction reaches 3.0 eV, so the energy at a charge of +4, −3 and −4 is less sure. By this method, the last hole at a charge of +3 is bound hardly more deeply, if at all, than one that traps itself in the perfect crystal, which gains 1.01 eV with its self-interaction avoided. So it may belong or pass to the host, and that charge may not be stable. The charge −1 is stable by only 0.09 eV, which is within this method's error, so it may not be stable at all. Its structure at a charge of +3 and +2 isn't described here, and may differ by bonds that are broken or made. Only the nearest neighbours are listed, so longer bonds may be left out. HSE06 often makes so wide a gap too narrow, by a few tenths of an eV or, in the widest, by over 2 eV, so levels may lie further from one edge or both than is given, and one just inside the true gap may be missed. The edges' error also passes into the formation energies of charged states, and of those with a shallow or localised carrier."], "on_the_method": {"known_error": "This sort of defect wasn't checked systematically, but donors' levels deeper than 0.1 eV were 0.4 eV from measured ones on average, and anion vacancies' 0.6 eV; formation energies were 0.5 eV off for Schottky and Frenkel pairs, nearly all in halides, and a like calculation of neutral oxygen vacancies was 0.8 eV off."}}, "run_times": {"this_property": ["Our DFT code, r²SCAN single point (30 atoms, 24 k-points): 25 s on 4 vCPUs (Intel Xeon).", "Our DFT code, HSE06 single point with band energies (30 atoms, 24 k-points, bands at 1 k-point): 79 s on 16 vCPUs (AMD EPYC).", "Our DFT code, r²SCAN single point with band energies (30 atoms, 81 k-points, bands at 4 k-points): 14 s on 16 vCPUs (Intel Xeon).", "Our DFT code, r²SCAN DFPT Γ-point phonons, permittivity and Born charges with their ground state (30 atoms, 24 k-points): 25 min on 16 vCPUs (Intel Xeon).", "pydefect, finite-size charge corrections, 70 runs: 1 to 4 s each on 4 vCPUs, summing to 2.8 min.", "Its runs, timed or not, include those on the perfect crystal, and any on an element, but not those behind its hull of competing phases."]}}